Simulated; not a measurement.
{"formula": "YAgGa", "space_group": "P-6m2", "property": "relaxed structure and formation energy", "method": {"name": "r²SCAN", "program": "dft", "known_error": "On alloys and other crystals with few anions or none in our tests, it missed measured formation enthalpies by 0.05 eV per atom and volumes by 1.5% on average. Its competing phases and elements may have used any of our builds. Put on one zero, their energies agreed within 0.13 meV per atom in nine of ten, but about one magnetic run in fifty ended in another state."}, "notes": ["A learned potential took the relaxation's first steps, and DFT finished it. No distortion of lower symmetry was looked for, except any that an order of spins or orbitals brings, so the crystal may be unstable against one.", "The hull is built from a list of measured and predicted phases of these elements, in the same method. Most of those were relaxed by a learned potential and then loosely by DFT, which in a few left the potential's cell as it was.", "In our tests the cohesive energies of 22 transition metals missed by 0.4 eV per atom on average, and a compound carries its elements' errors in proportion.", "The states at the Fermi level are averaged over about 0.1 eV.", "A label such as Y1 counts that element's sites, in the structure's order.", "The formation energy is relative to hcp Y (ferromagnetic in r²SCAN, unlike the real metal; the moments lower that metal by about 40 meV per Y atom), fcc Ag and α-Ga."], "values": {"formation_energy_eV_per_atom": -0.558, "energy_above_hull_meV_per_atom": 15, "cohesive_energy_eV_per_atom": 3.83, "band_gap_eV": 0.0, "states_at_fermi_level_per_eV_per_atom": 0.33, "unenhanced_sommerfeld_coefficient_mJ_per_K2_per_mol_of_atoms": 0.79, "density_g_per_cm3": 7.0, "volume_Å3_per_atom": 21.07, "magnetic_order": "none", "dimensions_of_bonding": 3, "is_polar": false, "nearest_neighbours_Å": {"Ag–Ga": 2.65, "Y–Ga": 3.05, "Y–Ag": 3.13}, "neighbours": {"Y1": "6 Ag at 3.13 Å, 6 Ga at 3.29 Å and 2 Y at 3.51 Å", "Y2": "6 Ga at 3.05 Å, 6 Ag at 3.20 Å and 2 Y at 3.51 Å", "Ag": "3 Ga at 2.65 Å, 6 Y (3 at 3.13 and 3 at 3.20 Å) and 1 Ag at 3.39 Å", "Ga": "3 Ag at 2.65 Å, 6 Y (3 at 3.05 and 3 at 3.29 Å) and 1 Ga at 3.08 Å"}, "lowest_mixture_of_other_formulas": [{"formula": "YAg2", "space_group": "I4/mmm", "share_of_atoms": 0.5, "formation_energy_eV_per_atom": -0.315, "structure_is_from": "the Materials Project"}, {"formula": "YGa2", "space_group": "P6/mmm", "share_of_atoms": 0.5, "formation_energy_eV_per_atom": -0.773, "structure_is_from": "the Materials Project"}], "energy_above_that_mixture_meV_per_atom": -14}, "structure": {"cell": {"a": 4.557, "c": 7.029}, "sites": [["Y", "1a", 0, 0, 0], ["Y", "1b", 0, 0, 0.5], ["Ag", "2h", "1/3", "2/3", 0.2412], ["Ga", "2i", "2/3", "1/3", 0.2813]], "relaxed_in": "r²SCAN", "before_relaxation": {"source": "a calculated one from the Open Quantum Materials Database", "space_group": "P-6m2", "cell": {"a": 4.597, "c": 7.047}, "sites": [["Y", "1a", 0, 0, 0], ["Y", "1b", 0, 0, 0.5], ["Ag", "2h", "1/3", "2/3", 0.2407], ["Ga", "2i", "2/3", "1/3", 0.2815]]}}, "notes_on_the_results": {"notes": ["The crystal lies 15 meV per atom above another structure of this formula, one built by analogy with a form of CeAgGa, in space group Imm2. That structure has a formation energy of −0.573 eV per atom and 20.9 Å³ per atom, and is listed with 6 atoms in its primitive cell. On its own mesh of k-points, that structure's gap is zero in r²SCAN.", "No lower state came from starting with parallel or opposed spins."]}, "run_times": {"relaxation_and_ground_state": ["The learned potential PET-MAD, first guess at the structure, which DFT may not use (6 atoms): 10 s on 4 vCPUs (Intel Xeon).", "r²SCAN single point, 12 runs: from 9 s (6 atoms, 320 k-points, light settings) to 81 s (12 atoms, 160 k-points, spin-polarised, light settings) on 4 vCPUs (Intel Xeon), summing to 5.3 min.", "r²SCAN single point (12 atoms, 256 k-points, spin-polarised, light settings): 27 s on 16 vCPUs (Intel Xeon).", "r²SCAN relaxation (6 atoms, 384 k-points, 5 steps): 22 s on 4 vCPUs (Intel Xeon).", "r²SCAN single point with band energies (6 atoms, 486 k-points, bands at 174 k-points): 33 s on 4 vCPUs (Intel Xeon).", "Together these used 33 vCPU-minutes."]}}